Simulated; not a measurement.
{"formula": "Ba2MgPtAu", "space_group": "P4/nmm", "property": "orbital make-up of the electronic states", "method": {"name": "r²SCAN, with Löwdin's projections of the states", "program": "our DFT code", "known_error": "In our tests on 61 crystals, our DFT code and VASP agreed within 0.05 eV on a centre and 1 point on a share nine times in ten, but another choice of orbitals often changes a share by 10 to 60% of itself, and typically moves a centre by 0.1 eV, or by 0.3 for an early metal's d and 0.7 for a metal's p."}, "notes": ["Our DFT code projects the states on free atoms' orbitals, made orthogonal by Löwdin's method, and our own script averages over energy, so counts and shares are approximate.", "A shell's centre is the mean energy of the middle 80% of its filled states, over all its element's atoms, and its marks are the means around their 10% and 90% points. Its count includes its share of the bonds, so a formally empty shell has one too.", "Energies are from the Fermi level, and states are counted down to −12 eV, or −17 for Ba 5p. A shell may have gaps between its marks, so its centre is a mean and needn't be a level. Weight in a distant band can pull a mark far out, and the centre too.", "Densities of states are of both spins, and are converged to about 5%, except beside narrow peaks and in dips. Those at the Fermi level are averaged over about 0.1 eV, so beside a steep edge they take in its tail.", "The empty d shell of Ba is projected on for the shares, and not for the counts.", "The d shell of Ba is wide enough to take in part of the neighbours' states, so its weight at the Fermi level can be too high.", "These states are calculated without spin–orbit coupling, which would split Au 5d, Ba 5p and Pt 5d."], "caution": "Some of these results are doubtful; see the notes after them.", "values": {"filled_shells": {"Ba 5p": {"electrons_per_atom": 6.0, "centre_eV": -13.91, "lower_mark_eV": -14.2, "upper_mark_eV": -13.6}, "Pt 5d": {"electrons_per_atom": 9.6, "centre_eV": -2.62, "lower_mark_eV": -3.0, "upper_mark_eV": -2.2}, "Au 5d": {"electrons_per_atom": 9.9, "centre_eV": -4.82, "lower_mark_eV": -5.2, "upper_mark_eV": -4.5}}, "states_at_the_fermi_level_per_eV_per_atom": 0.62, "mean_states_per_eV_per_atom_in_ranges_from_the_fermi_level": {"−1.5 to 0 eV": 0.31, "−0.3 to 0 eV": 0.49, "0 to 0.3 eV": 0.55, "0 to 1.5 eV": 0.69}, "shares_at_the_fermi_level_percent": {"Ba 5d": 56, "Pt 5d": 2, "Au 5d": 1, "the rest": 41}, "states_at_the_fermi_level_per_eV_per_atom_of_its_element": {"Ba 5d": 0.86, "Pt 5d": 0.072, "Au 5d": 0.046}}, "structure": {"origin_choice": 2, "cell": {"a": 4.508, "c": 15.67}, "sites": [["Ba", "2c", 0.25, 0.25, 0.1973], ["Ba", "2c", 0.25, 0.25, 0.5955], ["Mg", "2a", 0.75, 0.25, 0], ["Pt", "2c", 0.25, 0.25, 0.3913], ["Au", "2c", 0.25, 0.25, 0.8974]], "relaxed_in": "r²SCAN", "starting_structure": "a calculated one from the Alexandria database"}, "ground_state": {"method": "r²SCAN", "program": "our DFT code", "energy_above_hull_meV_per_atom": 57, "magnetic_order": "none"}, "notes_on_the_results": {"notes": ["Within 1.5 eV of the Fermi level the density of states, per eV and atom and averaged over about 0.1 eV, is highest (1.19) at +1.40 eV. Within 1.5 eV of the Fermi level it is lowest (0.096) at −0.65 eV.", "The rest of the states lies in shells that aren't named, such as most elements' outer s, or in no orbital, as between the atoms. At the Fermi level it is so large that the named shells are a poor description. Most metals' empty p shells aren't projected on, so their neighbours' counts and shares take in part of that weight."]}, "run_times": {"this_property": ["Our DFT code, r²SCAN single point with density of states, 2 runs (10 atoms, 192 k-points, 1,125-point k-mesh for the density of states): 20 s each on 16 vCPUs (AMD EPYC).", "Of these, the runs added for the analysis of the shells (methods run: r²SCAN) used 5.3 vCPU-minutes.", "Of these, the runs added for the analysis of the Fermi level (methods run: r²SCAN) used 5.3 vCPU-minutes.", "A calculation may also rest on runs that weren't added for it."]}}